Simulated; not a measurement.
{"formula": "YBiO3", "space_group": "C2/c", "property": "electric field gradients and quadrupole couplings", "method": {"name": "r²SCAN", "program": "dft", "known_error": "In our tests on 74 crystals, 83 quadrupole couplings of various elements lay typically 10% from the measured ones, and within 25% four times in five, though small ones can be far off."}, "notes": ["The gradients are for atoms at rest. Vzz is the tensor's principal value of largest size. A coupling is the size of eQVzz/h, for the isotope's tabulated quadrupole moment Q (Stone, IAEA, INDC(NDS)-0833, 2021, and for Bi arXiv:2503.19488). A site's number counts its element's sites in the structure's order. The gradients are calculated with harder PAW data than usual, which can change the gradients at elements other than Bi by about a tenth.", "Spin–orbit coupling is left out, which can move the gradients at and beside Bi. In our tests it moved some heavy elements' by next to nothing, and Bi's in Bi₂Se₃ by over half.", "The remaining notes are on the crystal's structure and ground state.", "With spin–orbit coupling a gap in r²SCAN is usually too narrow, so it needn't be nearer the real one than the gap without."], "caution": "The crystal's structure or ground state is in some doubt; see the notes after the results.", "structure": {"cell": {"a": 10.43, "b": 6.217, "c": 10.649, "beta": 108.51}, "sites": [["Y", "4c", 0.25, 0.25, 0], ["Y", "4e", 0, 0.2505, 0.25], ["Bi", "8f", 0.1363, 0.1623, 0.6357], ["O", "8f", 0.0765, 0.1672, 0.0787], ["O", "8f", 0.1492, 0.0371, 0.8253], ["O", "8f", 0.1709, 0.4577, 0.367]], "relaxed_in": "r²SCAN", "starting_structure": "a guess, made by putting other elements into another crystal's structure, and relaxing or resizing it with learned potentials"}, "values": {"sites": {"Y1": {"Vzz_1e21_V_per_m2": 9.78, "asymmetry": 0.23}, "Y2": {"Vzz_1e21_V_per_m2": -5.89, "asymmetry": 0.55}, "Bi": {"Vzz_1e21_V_per_m2": -52.8, "asymmetry": 0.47, "Vzz_axis": "at 53° to its shortest bond (to O)", "isotope": "209Bi", "quadrupole_coupling_size_MHz": 539, "highest_NQR_line_MHz": 88.2}, "O1": {"Vzz_1e21_V_per_m2": 6.32, "asymmetry": 0.07, "isotope": "17O", "quadrupole_coupling_size_MHz": 3.91, "highest_NQR_line_MHz": 1.17}, "O2": {"Vzz_1e21_V_per_m2": 5.79, "asymmetry": 0.34, "isotope": "17O", "quadrupole_coupling_size_MHz": 3.59, "highest_NQR_line_MHz": 1.05}, "O3": {"Vzz_1e21_V_per_m2": 6.59, "asymmetry": 0.37, "isotope": "17O", "quadrupole_coupling_size_MHz": 4.08, "highest_NQR_line_MHz": 1.19}}}, "ground_state": {"method": "r²SCAN", "program": "dft", "energy_above_hull_meV_per_atom": 51, "magnetic_order": "none"}, "notes_on_the_results": {"notes": ["By Löwdin's projections, Bi's p orbital along the axis of Vzz holds 0.70 electrons, and the two across it 0.52 each on average. These counts move charge from anions to cations, so they compare only between sites with like neighbours, and to about 0.03 electron. In our tests an imbalance of under 0.2 electron followed the gradient poorly.", "The remaining notes are on the crystal's structure and ground state.", "Only estimates put some other structures of this formula higher, so one may still be lower. They rest on stored DFT results in the DFT code's r²SCAN+D4, shifted by a fit to the scale of the DFT code's r²SCAN. Only the shift depends on structures that a learned potential relaxed.", "Without spin–orbit coupling, a wide gap in r²SCAN of an oxide of Bi is typically within about 10% of the measured edge of absorption."]}, "run_times": {"this_property": ["r²SCAN single point with electric field gradients (20 atoms, 108 k-points, 800 eV cutoff): 25 s on 16 vCPUs (AMD EPYC).", "r²SCAN single point (20 atoms, 108 k-points): 12 s on 16 vCPUs (AMD EPYC).", "Together these used 9.9 vCPU-minutes."]}}